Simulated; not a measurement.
{"formula": "Bi3AuSe2", "space_group": "P-3m1", "property": "electric field gradients and quadrupole couplings", "method": {"name": "r²SCAN+rVV10", "program": "dft", "known_error": "In our tests on 74 crystals, 83 quadrupole couplings of various elements lay typically 10% from the measured ones, and within 25% four times in five, though small ones can be far off."}, "notes": ["The gradients are for atoms at rest. Vzz is the tensor's principal value of largest size. A coupling is the size of eQVzz/h, for the isotope's tabulated quadrupole moment Q (Stone, IAEA, INDC(NDS)-0833, 2021, and for Bi arXiv:2503.19488). A site's number counts its element's sites in the structure's order. The gradients are calculated with harder PAW data than usual, which can change the gradients at elements other than Bi by about a tenth.", "Spin–orbit coupling is left out, which can move the gradients at and beside Bi and Au. In our tests it moved some heavy elements' by next to nothing, and Bi's in Bi₂Se₃ by over half."], "caution": "Some of these results are doubtful; see the notes after them.", "structure": {"cell": {"a": 4.134, "c": 22.514}, "sites": [["Bi", "2c", 0, 0, 0.1307], ["Bi", "2d", "1/3", "2/3", 0.3057], ["Bi", "2d", "1/3", "2/3", 0.5546], ["Au", "2c", 0, 0, 0.3762], ["Se", "2d", "1/3", "2/3", 0.0607], ["Se", "2d", "1/3", "2/3", 0.7842]], "relaxed_in": "r²SCAN+rVV10", "starting_structure": "a calculated one, made by putting other elements into a structure from the Materials Project or the Crystallography Open Database and relaxing it with the learned potential PET-OMat"}, "values": {"sites": {"Bi1": {"Vzz_1e21_V_per_m2": 1.24, "asymmetry": 0.0, "Vzz_axis": "along c", "isotope": "209Bi", "quadrupole_coupling_size_MHz": 12.7, "highest_NQR_line_MHz": 2.12}, "Bi2": {"Vzz_1e21_V_per_m2": 24.9, "asymmetry": 0.0, "Vzz_axis": "along c", "isotope": "209Bi", "quadrupole_coupling_size_MHz": 254, "highest_NQR_line_MHz": 42.4}, "Bi3": {"Vzz_1e21_V_per_m2": 1.27, "asymmetry": 0.0, "Vzz_axis": "along c", "isotope": "209Bi", "quadrupole_coupling_size_MHz": 13.0, "highest_NQR_line_MHz": 2.16}, "Au": {"Vzz_1e21_V_per_m2": null}, "Se1": {"Vzz_1e21_V_per_m2": -2.63, "asymmetry": 0.0}, "Se2": {"Vzz_1e21_V_per_m2": 6.45, "asymmetry": 0.0}}}, "ground_state": {"method": "r²SCAN+rVV10", "program": "dft", "energy_above_hull_meV_per_atom": 43, "magnetic_order": "none"}, "notes_on_the_results": {"notes": ["In 10²¹ V/m², Vzz comes out as +0.22 (asymmetry 0.00) at Au. That isn't given as a value, since it changes much with the k-points.", "At Bi1, a coarser mesh of k-points changes the gradient by 6%.", "At Bi3, a coarser mesh of k-points changes the gradient by 6%.", "By Löwdin's projections, Bi1's p orbital along the axis of Vzz holds 0.78 electrons, and the two across it 0.79 each on average; Bi2's p orbital along the axis of Vzz holds 0.88 electrons, and the two across it 0.99 each on average; Bi3's p orbital along the axis of Vzz holds 1.08 electrons, and the two across it 1.10 each on average. These counts move charge from anions to cations, so they compare only between sites with like neighbours, and to about 0.03 electron. In our tests an imbalance of under 0.2 electron followed the gradient poorly.", "At Se1 and Se2, a coarser mesh of k-points may change the gradient by up to a quarter, or by 0.04 × 10²¹ V/m² where it is small.", "The remaining notes are on the crystal's structure and ground state.", "The crystal's relaxation moved far from the starting structure.", "Spin–orbit coupling takes the ground state's density of states at the Fermi level from 0.40 to 0.52 per eV per atom."]}, "run_times": {"this_property": ["r²SCAN+rVV10 single point with electric field gradients, 2 runs (12 atoms, 800 eV cutoff): 46 s (288 k-points) and 88 s (675 k-points) on 16 vCPUs (Intel Xeon).", "r²SCAN+rVV10 single point (12 atoms, 288 k-points): 16 s on 16 vCPUs (AMD EPYC).", "Together these used 40 vCPU-minutes."]}}